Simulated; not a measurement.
{"formula": "La2Pd4BiAs3", "space_group": "P-4m2", "property": "electric field gradients and quadrupole couplings", "method": {"name": "r²SCAN", "program": "dft", "known_error": "In our tests on 74 crystals, 83 quadrupole couplings of various elements lay typically 10% from the measured ones, and within 25% four times in five, though small ones can be far off."}, "notes": ["The gradients are for atoms at rest. Vzz is the tensor's principal value of largest size. A coupling is the size of eQVzz/h, for the isotope's tabulated quadrupole moment Q (Stone, IAEA, INDC(NDS)-0833, 2021, and for Bi arXiv:2503.19488). A site's number counts its element's sites in the structure's order. The gradients are calculated with harder PAW data than usual, which can change the gradients at elements other than Bi by about a tenth.", "Spin–orbit coupling is left out, which can move the gradients at and beside Bi. In our tests it moved some heavy elements' by next to nothing, and Bi's in Bi₂Se₃ by over half."], "caution": "Some of these results are doubtful; see the notes after them.", "values": {"sites": {"La": {"Vzz_1e21_V_per_m2": 3.63, "asymmetry": 0.15, "isotope": "139La", "quadrupole_coupling_size_MHz": 18.1, "highest_NQR_line_MHz": 3.87}, "Pd1": {"Vzz_1e21_V_per_m2": null}, "Pd2": {"Vzz_1e21_V_per_m2": null}, "Pd3": {"Vzz_1e21_V_per_m2": null}, "Bi": {"Vzz_1e21_V_per_m2": -53.4, "asymmetry": 0.0, "Vzz_axis": "along c", "isotope": "209Bi", "quadrupole_coupling_size_MHz": 544, "highest_NQR_line_MHz": 90.7}, "As1": {"Vzz_1e21_V_per_m2": -9.75, "asymmetry": 0.0, "isotope": "75As", "quadrupole_coupling_size_MHz": 73.3, "highest_NQR_line_MHz": 36.7}, "As2": {"Vzz_1e21_V_per_m2": 1.0, "asymmetry": 0.1, "isotope": "75As", "quadrupole_coupling_size_MHz": 7.53, "highest_NQR_line_MHz": 3.77}}}, "structure": {"cell": {"a": 4.381, "c": 10.917}, "sites": [["La", "2g", 0, 0.5, 0.2259], ["Pd", "1a", 0, 0, 0], ["Pd", "1b", 0.5, 0.5, 0], ["Pd", "2g", 0, 0.5, 0.6503], ["Bi", "1c", 0.5, 0.5, 0.5], ["As", "1d", 0, 0, 0.5], ["As", "2g", 0, 0.5, 0.874]], "relaxed_in": "r²SCAN", "starting_structure": "a calculated one from the Alexandria database"}, "ground_state": {"method": "r²SCAN", "program": "dft", "energy_above_hull_meV_per_atom": 80, "magnetic_order": "none"}, "notes_on_the_results": {"notes": ["In 10²¹ V/m², Vzz comes out as +1.32 (asymmetry 0.00) at Pd1, +1.68 (asymmetry 0.00) at Pd2 and −6.36 (asymmetry 0.33) at Pd3. That isn't given as a value, since it's what is left of large parts that cancel, on which our codes have disagreed.", "By Löwdin's projections, Bi's p orbital along the axis of Vzz holds 1.24 electrons, and the two across it 0.97 each on average. These counts move charge from anions to cations, so they compare only between sites with like neighbours, and to about 0.03 electron. In our tests such counts followed large changes of a gradient, but not always those of about 10%.", "At La, As1 and As2, a coarser mesh of k-points may change the gradient by up to a quarter, or by 0.04 × 10²¹ V/m² where it is small."]}, "run_times": {"this_property": ["r²SCAN single point with electric field gradients, 2 runs (10 atoms, 800 eV cutoff): 71 s (968 k-points) and 1.7 min (1,960 k-points) on 16 vCPUs (AMD EPYC).", "r²SCAN single point (10 atoms, 432 k-points): 41 s on 4 vCPUs (Intel Xeon).", "Together these used 49 vCPU-minutes."]}}